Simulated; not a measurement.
{"film": "amorphous InGaZnO₄", "defect": "one F in place of an O", "series": "F atoms in place of O in amorphous InGaZnO₄, from site to site", "method": "Plane-wave PAW DFT in our DFT code, at the one k-point (¼, ¼, ¼) and at the film's own fixed lattice. r²SCAN found the structures, with the middle of a smooth cutoff at 330 eV in the searches and then at 540 eV. HSE06, DD-PBE0 and HISS are single points at those structures, at 510 eV. DD-PBE0 has 1/ε∞ = 0.276 of exact exchange, by the film's calculated ε∞, and HISS is a double range-separated hybrid. An even number of electrons was relaxed without spin, and then tested for a lower magnetic state in r²SCAN, but not in the hybrids. \"HSE06, relaxed\" is no single point, but has each structure converged again in HSE06. At each charge DFT relaxed starting structures about the site. Where a first round of those gave a form of the wanted sort, with an even number of electrons, a learned potential proposed more. The lowest form of that sort was taken, which needn't be the lowest in the cell. Where hops were searched, it then settled, step by step, into any lower minimum that it reaches with its charge kept, either over less than 0.2 eV or, if that minimum is no hop away, by a way no higher than its lowest hop. The film wasn't annealed about it. At +1 it's the ion F⁻ at the chosen O's site, or within 2.5 Å of it. At −1, r²SCAN searched for a form that traps two further electrons on metals, of which one lies within 4.2 Å of that site or of the ion. Where there is none, or the level (+1/−1) lies over the conduction edge, it's a shallow donor as far as this search shows, and any such trap is at most metastable. Its starts had the ion at or beside its site, so that form and level are for an ion that has had no time to diffuse away. Parting into a neutral vacancy and a distant ion is often lower, and is estimated apart, where both were calculated. That adds the vacancy's formation energy to that of the added ion that is its cell's lowest in r²SCAN, with no interaction or barrier. Charge 0 wasn't searched, since all three traps of one electron that we tested gave it to the band in a larger cell. A formation energy has the Fermi level at the same method's conduction edge, counts F from ½F₂ and O from ½O₂ at rest, and has Kumagai and Oba's correction for a charge's images. A level (q/q′) is the Fermi level at which those charges' lowest forms tie. Unless they say otherwise, levels are counted from the same method's conduction edge in the perfect cell, with its atoms at rest, so a positive one is in the band. The valence edge is that cell's highest filled level, and a level under it means that the holes would rather be in the band. Two charges' forms may lie at different places, and what is calculated from both then includes the energy of that move. The edges are from a 2×2×2 mesh through Γ. Electrons that spread over more than a quarter of the atoms are the band's, and give no value. Atoms' charges and spins, lengths and harmonic wavenumbers are r²SCAN's, the last with all but the defect's own atoms held. A free energy adds the ideal gases, those atoms' modes and an O₂'s spin states, less the chosen O's three modes for each O of the film that those atoms include or replace, and no other change in the film's vibrations or edges. To see whether the glass itself had relaxed, each of r²SCAN's forms was undone and relaxed, which can miss a gain. A form one hop away wasn't, and may include one. It's the end of a hop that was recorded, and others may end lower. In, Ga and Zn count as bonded to O, F or N within 2.65, 2.35 and 2.5 Å, and to Cl within 0.35 more. Two anions are bonded within 2.1 Å, or 2.3 with Cl. A metal's count of O leaves out an added O₂. Its bond to O is broken or made if it passes that length by 0.15 Å on both sides. Coordinates are in Å from the middle of the defect's anions, or from the O that has most of a lone hole, as are a form's distances to the chosen site and to other forms. The film's change leaves out any atom that is added or taken out, with its bonds.", "film's_making": "The film is modelled by 8 cubic, periodic and stoichiometric cells of 168 atoms, with no surface and no hydrogen of their own. A learned potential cooled each from a melt, at 10 K/ps from 1,900 to 700 K, at no pressure. r²SCAN relaxed the cells to zero pressure, though a cube keeps a shear stress of about 1 GPa, and aged them: it put a vacancy (neutral, and +2) or a proton at each O, or a hydride beside each metal atom, relaxed, undid that and relaxed again, and kept any form that was over 0.04 eV lower with no O–O or metal–metal bond. A wider search can still find lower ones. A sputtered or ALD film isn't made so, and its structure may differ.", "known_errors": "At 30 sites of ten such defects in three compositions, r²SCAN's search was repeated with up to twice the starts and other random shakes. Of their 55 forms, 51 kept their energy within 0.05 eV. The other four differed by 0.3 to 0.5 eV (20 to 35% of r²SCAN's mean gap), two each way, so a search can miss a lower form. The two that fell were among the five traps beside F or Cl, so the level (+1/−1) may well be too high, there by 0.15 eV. In cells four times as large, relaxed again in r²SCAN at the lower cutoff and with no new search, 55 formation energies moved by 0.13 eV, and 39 levels by 0.12 (root mean squares; both about 9% of that gap). Those of charged added O, of two holes and of two trapped electrons moved by up to 0.5. At the same structures, 16 r²SCAN levels differed in VASP by 0.04 eV, and 47 formation energies by 0.08 (root mean squares; 3 and 6% of that gap). From each method's conduction edge, 27 two-electron levels of added O, and of N, F or Cl in an O's place, lay on average 0.60 eV higher in r²SCAN than in the RPA with G₀W₀'s edge, and 0.42 higher in HSE06 (20 and 14% of G₀W₀'s gap). DD-PBE0's and HISS's differed from the RPA's by 2 and 4% of it (root mean squares).", "lab_check": "No energy or level of this defect in an amorphous film was compared with a measurement, so those and their trends with composition are unchecked. In crystals, the enthalpies of making ZnF₂ and GaF₃ from their metals' oxides and F₂, with O₂ given off, were compared with measured ones, at 298 K and with r²SCAN's harmonic modes. HSE06's were 2.5% off (0.05 eV for each F; a root mean square), within our bar of 0.2 eV, r²SCAN's and DD-PBE0's 3%, and HISS's 6%. In crystalline In₂O₃ and ZnO, r²SCAN's search found no form that traps further electrons. That agrees with measured films of In₂O₃ and (Mg,Zn)O, in which F is a shallow donor, though most of their F gives no carrier. HSE06's gap of amorphous InGaZnO₄ is 21% under measured ones, and DD-PBE0's and HISS's are 8 to 9% over.", "cell": {"atoms": "In24 Ga24 Zn24 O96", "side_Å": 12.92, "film's_density_g/cm³": 5.84}, "site": "cell 8, site 160 (InZn3), an O that was chosen at random, apart from its cell's others", "that_O_in_the_perfect_film": {"its_metals_(and_how_many_O_each_has)": "Zn at 1.92 Å (4 O), Zn at 1.95 Å (4 O), In at 2.09 Å (6 O), Zn at 2.22 Å (5 O)", "Bader_charge_e": -1.26, "electron's_potential_energy_over_the_mean_at_O_eV": 0.35, "atoms_within_3.5_Å_of_it_xyz": "O 0.00 0.00 0.00; Zn -1.78 0.03 0.70; Zn 0.11 0.35 -1.92; In 0.68 -1.78 0.85; Zn 0.54 2.15 -0.01; O -0.84 2.17 -1.36; O -1.81 -2.10 0.72; O 2.76 -1.11 0.48; O 2.06 -0.06 -2.26; O 1.67 1.94 1.69; O 1.23 -2.68 -1.13; O -1.82 1.00 2.38; O 0.38 -1.13 2.94; Ga 2.65 -1.53 -1.34; O -3.41 0.54 -0.06"}, "cell's_gap_eV": {"r²SCAN": 1.45, "HSE06": 2.57, "DD-PBE0": 3.51, "HISS": 3.45, "HSE06, relaxed": 2.63}, "calculated_static_permittivity_in_the_correction": 13.1, "charges": [{"charge": "+1", "starting_structures": "25", "it_is": "a fluoride ion", "its_anions": [{"atom": "F", "its_metals_(and_how_many_O_each_has)": "Zn at 2.03 Å (3 O), Zn at 2.11 Å (3 O), In at 2.16 Å (5 O)", "Bader_charge_e": -0.79}], "from_the_chosen_site_Å": 0.21, "film's_change": {"furthest_move": "Zn by 0.33 Å"}, "atoms_within_3.5_Å_xyz": "F 0.00 0.00 0.00; Zn -1.82 0.06 0.90; Zn 0.28 0.66 -1.98; In 0.78 -1.78 0.95; O -1.68 -1.96 0.78; Zn 0.68 2.63 -0.04; O -0.66 2.29 -1.33; O 2.77 -0.94 0.57; O 1.27 -2.50 -1.04; O 2.15 0.16 -2.13; O 0.44 -1.02 2.95; O -1.66 1.17 2.41; O 1.72 2.11 1.66; Ga 2.72 -1.35 -1.25; O -3.29 0.64 -0.07", "its_own_atoms'_wavenumbers_cm⁻¹": [366, 334, 168], "formation_energy_eV": {"r²SCAN": -1.3, "HSE06": -1.1, "DD-PBE0": -0.72, "HISS": -0.81, "HSE06, relaxed": -1.07}, "of_which_the_images'_correction_in_r²SCAN_eV": 0.11, "to_add_for_a_free_energy_eV": {"against": "1 bar of F₂ and 0.2 bar of O₂", "100 °C": -0.07, "250 °C": -0.1, "400 °C": -0.12}}, {"charge": "−1", "starting_structures": "31, of which 31 shared their charge with a band, or had no bond to hold it", "no_form": "r²SCAN found none here, and the hybrids weren't tried."}], "levels_from_the_conduction_edge_eV": "None was found: in r²SCAN no form kept further electrons at the defect, so there it's probably a shallow donor.", "formation_energy_of_this_site's_bare_vacancy,_before_any_settling_elsewhere,_by_charge_eV": {"+2": {"r²SCAN": 3.39, "HSE06": 3.71, "DD-PBE0": 4.58, "HISS": 4.86, "HSE06, relaxed": 3.72}, "0": {"r²SCAN": 3.49, "HSE06": 3.3, "DD-PBE0": 3.37, "HISS": 3.77, "HSE06, relaxed": 3.29}}, "energy_of_filling_it_from_½F₂,_with_electrons_at_the_conduction_edge_eV": {"from charge 0 to +1": {"r²SCAN": -4.79, "HSE06": -4.4, "DD-PBE0": -4.09, "HISS": -4.58, "HSE06, relaxed": -4.36}, "from charge +2 to +1": {"r²SCAN": -4.69, "HSE06": -4.81, "DD-PBE0": -5.31, "HISS": -5.67, "HSE06, relaxed": -4.79}}, "if_it_parts_into_that_vacancy_and_a_distant_ion": {"added_ions_compared_in_this_cell": 4, "formation_energy_of_the_lowest_at_−1_eV": {"r²SCAN": -3.44, "HSE06": -3.54, "DD-PBE0": -4.01, "HISS": -4.3, "HSE06, relaxed": -3.57}, "its_sum_with_the_neutral_vacancy's_eV": {"r²SCAN": 0.05, "HSE06": -0.24, "DD-PBE0": -0.64, "HISS": -0.54, "HSE06, relaxed": -0.28}, "level_(+1/−1)_with_that_sum,_from_the_conduction_edge_eV": {"r²SCAN": 0.67, "HSE06": 0.43, "DD-PBE0": 0.04, "HISS": 0.14, "HSE06, relaxed": 0.4}}, "note_on_the_runs": "A run of rough relaxations has up to four, with the time of all and the steps of the longest.", "run_times": ["rough r²SCAN relaxations of a search, in our DFT code, 17 runs (168 atoms): 113 to 2,102 s each on 4 vCPUs (AMD EPYC, Intel Xeon).", "relaxations with a learned potential, and not DFT (168 atoms): 6 s on one shared H100.", "r²SCAN relaxation and single point, in our DFT code (168 atoms): 267 s on 8 vCPUs (Intel Xeon).", "single points in HSE06, DD-PBE0, HISS, with the search for lower states, in our DFT code (168 atoms): 68 s on one H100.", "HSE06 relaxation and single point, in our DFT code (168 atoms): 23 s on one H100.", "r²SCAN force constants by finite differences, in our DFT code, 2 runs (168 atoms): 182 to 247 s each on 8 vCPUs (AMD EPYC).", "the molecule F₂ in each method, with its modes, in our DFT code (2 atoms): 120 s on 8 vCPUs (AMD EPYC).", "the molecule O₂ in each method, in our DFT code (2 atoms): 231 s on 8 vCPUs (AMD EPYC).", "rough r²SCAN relaxations of a search, in our DFT code (168 atoms): 45 s on 8 vCPUs (AMD EPYC).", "r²SCAN relaxation and single point, in our DFT code (168 atoms): 18 s on one H100.", "single points in HSE06, DD-PBE0, HISS, with the search for lower states, in our DFT code (168 atoms): 57 s on one H200.", "HSE06 relaxation and single point, in our DFT code (168 atoms): 29 s on one H200.", "single points in r²SCAN, HSE06, DD-PBE0, HISS, with the search for lower states, in our DFT code (168 atoms): 133 s on one H100.", "single points in HSE06, with the search for lower states, in our DFT code (168 atoms): 36 s on one H200."]}